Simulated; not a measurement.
{"title": "First ligand exchange, on α-cristobalite SiO₂(101) with 4.9 single silanols per nm²: Si(OMe)₄ binds at O–H and loses OMe as MeOH", "sort": "first ligand exchange", "process": "Steps of this sort occur in a precursor's half-cycle of atomic layer deposition. These molecules and this surface are one of many combinations that were calculated for comparison, and need not be a working process.", "equation": "O–H* + Si(OMe)₄ → O–Si(OMe)₃* + MeOH", "notation": "A star marks what is bound to the surface. OMe is methoxo.", "surface": "α-cristobalite SiO₂(101) with 4.9 single silanols per nm²", "molecules": ["Si(OMe)₄, tetramethoxysilane", "MeOH, methanol"], "series": [{"series": "on several surfaces: Si(OMe)₄ binds at X–H and loses OMe as MeOH", "what_changes": "the surface", "here": "α-cristobalite SiO₂(101) with 4.9 single silanols per nm²"}, {"series": "on α-cristobalite SiO₂(101) with 4.9 single silanols per nm²: M(OMe)₄ binds at O–H and loses OMe as MeOH", "what_changes": "the central atom M", "here": "Si"}, {"series": "on α-cristobalite SiO₂(101) with 4.9 single silanols per nm²: SiL₄ binds at O–H and loses L as HL", "what_changes": "the ligand L", "here": "OMe"}, {"series": "on α-cristobalite SiO₂(101) with 4.9 single silanols per nm²: a precursor of Si binds at O–H and loses OMe as MeOH", "what_changes": "the rest of the precursor", "here": "Si(OMe)₄"}, {"series": "on α-cristobalite SiO₂(101) with 4.9 single silanols per nm²: Si(OMe)₄ binds at O–H and loses OMe as MeOH, with or without a helper, whose own adsorption counts in energies from the gas", "what_changes": "the helping molecule", "here": "none"}], "method": {"slab": "The slab was cut from the bulk crystal, with two sheets of tetrahedra. Its lowest layers are held at the bulk's places, and their cut bonds are capped with H. Its top was annealed with the learned potential PET-MAD-S 1.6, and r²SCAN+rVV10 then chose among several forms. The cell has r²SCAN+rVV10's own lattice constants. For this record DFT relaxed all but the 40 held atoms of the slab's 112 (Si₃₂H₁₆O₆₄), in a periodic cell of 12.86 by 12.86 Å at 99° (1.63 nm²) that is 27.5 Å high. Any DFT that went into making the slab beforehand, as for its lattice constants, was done in our DFT code, another plane-wave PAW code.", "dft": "Plane-wave PAW DFT in VASP 6.6.1, with a cutoff of 500 eV, the Γ point alone, Gaussian smearing of 0.01 eV and a dipole correction. Each gas is one molecule in a box, at the same cutoff. The PAW datasets are VASP's C_GW_new, H_GW, O_GW_new and Si, whose projectors are applied in real space on slabs. Structures were converged on r²SCAN+rVV10's own forces, to 0.03 eV/Å unless a doubt says otherwise, by our optimiser, in which a learned potential only chooses the next point. Each energy is then a single point from a fresh start, with its total moment held at a whole number. Where a closed shell on a slab had orbitals that polarise easily, or a narrow gap, a start with opposed moments was tried too, and a triplet if that won, if the gap was narrow or, in r²SCAN+rVV10, if one atom had filled and empty levels close together. A molecule with a small gap was tried at other total moments. Other methods began from r²SCAN+rVV10's moments, and on a slab kept an open shell's total. The lowest state is given, and that search can miss a lower one. The values in HSE06-D3(BJ), rev-vdW-DF2 and RPBE are such single points on r²SCAN+rVV10's structures, and not those methods' own minima or saddles. RPBE has no dispersion term, so can put a state that dispersion binds, as it does a large adsorbed molecule, far too high. Short launches in RPBE start each run, seed its spins, and print the charges of r²SCAN+rVV10's orbitals, which they then hold still. Their energies and forces, of which VASP can warn, aren't used.", "search": "Paths were searched with the potential PET-MAD (PET-MAD-S 1.6, learned from r²SCAN without spin), with D3(BJ) added. From 8 choices of reacting atoms it relaxed 279 poses with the bonds half made, tried to climb from 33 of them to saddles, and drove the bonds from 20 other starts, and found 49 paths, repeats included. The choices were of these sorts: at an OH bonded to one Si, with that group's own hydrogen; at an OH bonded to one Si, whose proton is passed on by an OH bonded to one Si. A second learned potential made 192 further searches for saddles and relaxed 200 poses of the adsorbed gas. The path that is given began as the second potential's proposal. 10 of the lowest paths were then tried in DFT. The record gives one that runs downhill from the gas if there is one, and otherwise the lowest, preferring those without side reactions. Each saddle has a negative curvature in DFT, and was followed down on both sides. A lower path, or another reaction altogether, may exist. Any barrier between the gas and the path's start wasn't searched for in DFT.", "clusters": "A value “on a cluster” is the slab's in HSE06-D3(BJ), plus the named method's less HSE06-D3(BJ)'s on C4H20O9Si3, which is cut from each structure around the reacting atoms, with H on its 6 cut bonds. A gas is its own cluster. Those runs are PySCF's, all-electron and scalar-relativistic (X2C), with density fitting and no counterpoise correction. The functionals are in x2c-TZVPPall with added diffuse functions, and the VV10 and rVV10 terms are evaluated on densities that were converged without them. Whatever the cluster leaves out, such as most of a molecule's binding by dispersion, stays the hybrid's. As a test of the cut, the change from r²SCAN+rVV10 to HSE06-D3(BJ) in the barrier differs by 0.04 eV between cluster and slab, or 4% of that value. In six other cases, ωB97M-V's values on a cluster lay a mean 0.07 eV (6%) from its values on the whole slab in our DFT code, mostly binding more, and 0.19 eV (25%) for one adsorption.", "zero_point_terms": "They are harmonic, from the vibrations of 15 atoms at and around the reacting bonds, with all the others held. Each is for r²SCAN+rVV10's own states, and needn't suit a method whose value is between others. None is given for a value whose free molecule isn't wholly among those atoms. DFT's are from central differences of 0.03 Å, which soften the turning of an X–H, so that a free H₂'s or HF's reads up to about 200i cm⁻¹. "}, "known_errors": ["This sort of step missed our check against measurements. Against 4 measured apparent activation energies, of silanes with silica's OH and of water with Al–CH₃, with zero-point terms added, r²SCAN+rVV10 was off by 0.27 eV on average (31% of their mean size), and too low in 2. On the same structures the error was 0.26 eV (30%) in HSE06-D3(BJ), 0.28 eV (33%) in rev-vdW-DF2, 0.48 eV (56%) in RPBE. Of 5 differences over 0.3 eV between those cases, r²SCAN+rVV10 had the right sign in 3, and was off by 0.45 eV (55%) on average. One reference was measured in supercritical CO₂, and one is our slope through two measured rates. No barrier of a metal precursor, or on a nitride, was checked. As a rough test of energies, one molecule's ligand exchanges in r²SCAN+rVV10 released this share of a whole cycle's measured heat, which includes the film's condensation: 72% for Al₂O₃. These checks, and any counts of repeated searches, are from calculations in our DFT code, another code. On our DFT code's structures for 81 cases, VASP's barriers and energies differed from that code's by a mean 0.016 eV in r²SCAN+rVV10 (1.4% of their mean size), by 0.009 eV or less in HSE06-D3(BJ) and RPBE (under 1%), and by 0.031 eV in rev-vdW-DF2 (3%). In the 38 quickest of 64 cases that were repeated whole, r²SCAN+rVV10's values differed by a median 0.013 eV (1%). But three of those searches ended with another path or site, and had values up to fourfold, or 1.5 eV, apart.", "In 97 random steps of this kind, searched with one potential, a second search with twice the tries found a path more than 0.1 eV lower, or one with no barrier, in 16, where barriers averaged 0.9 eV. Three slower ones hadn't ended, and neither search can find a mechanism that wasn't among its routes.", "In our DFT code, a finer k-mesh moved barriers and reaction energies by under 0.01 eV on average (under 1%), and by 0.17 eV at most.", "Energies are electronic ones, extrapolated to no smearing, with no zero-point, thermal or entropy terms and no spin–orbit coupling. They hold for this slab and coverage, and the slab's size wasn't varied for this case."], "doubts": ["Some of these results are doubtful; see the notes after them."], "reacting_bonds": {"site_and_mechanism": "at an OH bonded to one Si, whose proton is passed on by an OH bonded to one Si", "bonds_to_form": ["H101–O120", "Si113–O105", "H109–O97"], "bonds_to_break": ["O97–H101", "Si113–O120", "O105–H109"]}, "outcome": "One saddle was found on the path.", "values": [{"quantity": "barrier", "definition": "The energy of the saddle less that of the adsorbed complex. The path itself starts 0.90 eV above the latter, and no barrier between those two was calculated.", "eV": {"r²SCAN+rVV10": 1.1, "HSE06-D3(BJ)": 1.22, "rev-vdW-DF2": 1.02, "RPBE": 1.58, "ωB97M-V on a cluster": 1.26}, "agreement": "The slab's 3 methods with dispersion span 0.20 eV, or 18% of r²SCAN+rVV10's value.", "zero_point_term_to_add_eV": {"r²SCAN+rVV10": -0.13}}, {"quantity": "saddle's energy from the gas", "definition": "The energy of the saddle less that of the reactants apart. It's negative where the saddle lies below the gas's level.", "eV": {"r²SCAN+rVV10": -0.03, "HSE06-D3(BJ)": 0.08, "rev-vdW-DF2": 0.0, "RPBE": 1.6, "ωB97M-V on a cluster": 0.12}, "agreement": "The slab's 3 methods with dispersion lie on both sides of zero, and span 0.11 eV."}, {"quantity": "reverse barrier", "definition": "The energy of the saddle less that of the path's end.", "eV": {"r²SCAN+rVV10": 0.94, "HSE06-D3(BJ)": 1.06, "rev-vdW-DF2": 0.84, "RPBE": 1.54, "ωB97M-V on a cluster": 1.15}, "agreement": "The slab's 3 methods with dispersion span 0.22 eV, or 23% of r²SCAN+rVV10's value.", "zero_point_term_to_add_eV": {"r²SCAN+rVV10": -0.14}}, {"quantity": "adsorption energy", "definition": "The energy of the adsorbed complex less that of the reactants apart. It's negative where the gas binds, before it reacts. Only places near the reacting sites were searched.", "eV": {"r²SCAN+rVV10": -1.12, "HSE06-D3(BJ)": -1.14, "rev-vdW-DF2": -1.02, "RPBE": 0.02, "ωB97M-V on a cluster": -1.14}, "agreement": "The slab's 3 methods with dispersion agree on the sign, and span 0.12 eV, or 11% of r²SCAN+rVV10's value."}, {"quantity": "reaction energy", "definition": "The energy of the products apart less that of the reactants apart. It's negative where the step releases energy. The surface after was relaxed from this path's end, and may not be in its lowest form.", "eV": {"r²SCAN+rVV10": -0.7, "HSE06-D3(BJ)": -0.8, "rev-vdW-DF2": -0.64, "RPBE": -0.21, "ωB97M-V on a cluster": -0.77}, "agreement": "The slab's 3 methods with dispersion agree on the sign, and span 0.16 eV, or 23% of r²SCAN+rVV10's value. RPBE, without dispersion, has the same sign as r²SCAN+rVV10."}, {"quantity": "reaction energy to the lowest product found", "definition": "The same equation's energy, to the lowest product of a separate search over sites and conformers, which a learned potential proposed and DFT relaxed. No path to that product was calculated. This case's series take this value. Its route or site, before it relaxed: at an OH bonded to one Si, whose proton is passed on by an OH bonded to one Si. In it O98 is bonded to Si113 and Si74; H102 is bonded to O105; O105 is bonded to H102 and Si81; Si113 is bonded to O98, O130, O115 and O125.", "eV": {"r²SCAN+rVV10": -0.87, "HSE06-D3(BJ)": -0.97, "rev-vdW-DF2": -0.8, "RPBE": -0.2}, "agreement": "The slab's 3 methods with dispersion agree on the sign, and span 0.17 eV, or 20% of r²SCAN+rVV10's value. RPBE, without dispersion, has the same sign as r²SCAN+rVV10."}, {"quantity": "reaction energy before anything leaves", "definition": "The energy of the path's end less that of the reactants apart.", "eV": {"r²SCAN+rVV10": -0.96, "HSE06-D3(BJ)": -0.98, "rev-vdW-DF2": -0.83, "RPBE": 0.07, "ωB97M-V on a cluster": -1.02}, "agreement": "The slab's 3 methods with dispersion agree on the sign, and span 0.15 eV, or 16% of r²SCAN+rVV10's value. RPBE, without dispersion, has the opposite sign to r²SCAN+rVV10."}, {"quantity": "desorption energy of what leaves", "definition": "The energy of the products apart less that of the path's end. It includes the surface's relaxation afterwards, and no barrier to it was searched for.", "eV": {"r²SCAN+rVV10": 0.26, "HSE06-D3(BJ)": 0.18, "rev-vdW-DF2": 0.19, "RPBE": -0.28, "ωB97M-V on a cluster": 0.25}, "agreement": "The slab's 3 methods with dispersion agree on the sign, and span 0.08 eV, or 31% of r²SCAN+rVV10's value. RPBE, without dispersion, has the opposite sign to r²SCAN+rVV10.", "zero_point_term_to_add_eV": {"r²SCAN+rVV10": -0.05}}], "rate_constants": {"about": "log₁₀ of rates in s⁻¹ over one saddle at one site, by harmonic transition-state theory. Each takes its method's energies, and r²SCAN+rVV10's quantum vibrations of the atoms that the zero-point terms cover, with those under 50 cm⁻¹ raised to that. The spread is that of the methods with dispersion. It isn't the whole error, since tunnelling, other paths, anharmonic motion and the other atoms' entropy are left out. None is given where a barrier is too low for the theory, or from a molecule that the method binds by under 3kT. They haven't been checked against measurements, and aren't rates of growth or etching.", "tables": [{"of": "From the adsorbed complex over the saddle. The molecule can desorb instead, so this doesn't rank gases by how readily they react.", "rates": [{"celsius": 100, "log10_per_second": {"r²SCAN+rVV10": -1.1, "HSE06-D3(BJ)": -2.8, "rev-vdW-DF2": -0.1, "RPBE": null, "ωB97M-V on a cluster": -3.4}, "spread_in_decades": 3.3}, {"celsius": 200, "log10_per_second": {"r²SCAN+rVV10": 1.5, "HSE06-D3(BJ)": 0.2, "rev-vdW-DF2": 2.3, "RPBE": null, "ωB97M-V on a cluster": -0.2}, "spread_in_decades": 2.5}, {"celsius": 300, "log10_per_second": {"r²SCAN+rVV10": 3.3, "HSE06-D3(BJ)": 2.2, "rev-vdW-DF2": 3.9, "RPBE": null, "ωB97M-V on a cluster": 1.8}, "spread_in_decades": 2.1}, {"celsius": 400, "log10_per_second": {"r²SCAN+rVV10": 4.5, "HSE06-D3(BJ)": 3.6, "rev-vdW-DF2": 5.0, "RPBE": null, "ωB97M-V on a cluster": 3.3}, "spread_in_decades": 1.7}]}, {"of": "Backwards from the path's end over the saddle. The molecule can desorb instead, so this doesn't rank gases by how readily they react.", "rates": [{"celsius": 100, "log10_per_second": {"r²SCAN+rVV10": 0.6, "HSE06-D3(BJ)": -1.1, "rev-vdW-DF2": 2.0, "RPBE": null, "ωB97M-V on a cluster": -2.2}, "spread_in_decades": 4.2}, {"celsius": 200, "log10_per_second": {"r²SCAN+rVV10": 2.8, "HSE06-D3(BJ)": 1.5, "rev-vdW-DF2": 3.8, "RPBE": null, "ωB97M-V on a cluster": 0.6}, "spread_in_decades": 3.2}, {"celsius": 300, "log10_per_second": {"r²SCAN+rVV10": 4.2, "HSE06-D3(BJ)": null, "rev-vdW-DF2": null, "RPBE": null, "ωB97M-V on a cluster": 2.4}}, {"celsius": 400, "log10_per_second": {"r²SCAN+rVV10": 5.2, "HSE06-D3(BJ)": null, "rev-vdW-DF2": null, "RPBE": null, "ωB97M-V on a cluster": 3.6}}]}]}, "notes": ["HSE06-D3(BJ)'s exact exchange is on VASP's coarser grid (PRECFOCK = Fast). "], "states": {"about": "All of these are r²SCAN+rVV10's, unless a key names another method. An atom's number is its place in the cell, and a bonded neighbour is any atom within about 1.3 times the sum of the covalent radii, which at a saddle can be a mere contact. Energies count from the surface before the step, with any arriving gas far away. An imaginary wavenumber is from DFT's curvature along a direction that the optimiser's model gave, so its size is roughly a lower limit. Stiff vibrations are the harmonic ones above 1300 cm⁻¹, of the atoms around the reacting bonds alone. A slab's gap and edges are those of the whole thin slab at its k-points, surface states and underside included, so they aren't the material's own. Where a molecule has no bound empty level, its LUMO is a state of its box. The dipole is the whole cell's, and is positive where its positive end is on top. Bader's charges are from VASP's smooth valence density, in basins that critic2 found, and in tests lay up to 0.23 e from those of our DFT code (about 6% of Si's, and 10% of H's). ", "in_order": [{"state": "the surface before the step", "is": "a minimum", "lengths_Å": {"H109–O97": 2.54, "O97–H101": 0.97, "O105–H109": 0.96}, "stiff_vibrations_per_cm": [3697, 3773], "bonded_neighbours_Å": {"O97": "H101 0.97, Si73 1.63", "H101": "O97 0.97", "O105": "H109 0.96, Si81 1.63", "H109": "O105 0.96"}, "bader_charges_e": {"O97": -1.53, "H101": 0.72, "O105": -1.49, "H109": 0.69}, "gap_eV": {"r²SCAN+rVV10": 6.71, "HSE06-D3(BJ)": 7.75}, "band_edges_from_the_vacuum_eV": {"r²SCAN+rVV10": {"highest_filled": -8.31, "lowest_empty": -1.6}, "HSE06-D3(BJ)": {"highest_filled": -9.2, "lowest_empty": -1.44}}, "dipole_e_Å": -0.1}, {"state": "the arriving gas", "is": "a molecule of SiC₄H₁₂O₄", "lengths_Å": {"Si113–O120": 1.62}, "stiff_vibrations_per_cm": [1473, 1491, 1493, 3001, 3068, 3103], "bonded_neighbours_Å": {"Si113": "O130 1.62, O120 1.62, O125 1.62, O115 1.62", "O120": "C119 1.42, Si113 1.62"}, "bader_charges_e": {"Si113": 3.21, "O120": -1.38}, "homo_lumo_gap_eV": {"r²SCAN+rVV10": 6.71, "HSE06-D3(BJ)": 7.32}}, {"state": "the adsorbed complex", "is": "a minimum off the path, the lowest that was found with the gas whole, which may lie at another site", "energy_eV": -1.12, "lengths_Å": {"Si113–O120": 1.63, "O120–H101": 1.72, "O115–H102": 1.77}, "stiff_vibrations_per_cm": [1473, 1485, 1493, 3027, 3116, 3122, 3412, 3716], "bonded_neighbours_Å": {"H101": "O97 0.98", "H102": "O98 0.98", "Si113": "O125 1.62, O130 1.62, O120 1.63, O115 1.63", "O115": "C114 1.44, Si113 1.63", "O120": "C119 1.44, Si113 1.63"}, "bader_charges_e": {"H101": 0.68, "H102": 0.69, "Si113": 3.21, "O115": -1.39, "O120": -1.39, "sum over the atoms from the gas": 0.07}, "gap_eV": {"r²SCAN+rVV10": 6.37, "HSE06-D3(BJ)": 7.3}, "dipole_e_Å": 0.68}, {"state": "the path's start", "is": "a minimum", "energy_eV": -0.23, "lengths_Å": {"H101–O120": 2.25, "Si113–O105": 1.75, "H109–O97": 1.59, "O97–H101": 0.97, "Si113–O120": 1.69, "O105–H109": 1.01}, "other_bonds_since_the_reactants": "Si81–O125 formed"}, {"state": "the saddle", "is": "a saddle", "energy_eV": -0.03, "lengths_Å": {"H101–O120": 1.25, "Si113–O105": 1.7, "H109–O97": 1.27, "O97–H101": 1.16, "Si113–O120": 1.8, "O105–H109": 1.14}, "angles_deg": {"O97–H101–O120": 158, "Si113–O120–H101": 114, "O120–Si113–O105": 87, "H109–O105–Si113": 117, "H101–O97–H109": 81, "O105–H109–O97": 161}, "imaginary_wavenumber_per_cm": 875, "bonded_neighbours_Å": {"O97": "H101 1.16, Si73 1.62", "H101": "O97 1.16, O120 1.25", "O105": "H109 1.14, Si113 1.70, Si81 1.76", "H109": "O105 1.14", "Si113": "O115 1.63, O130 1.66, O105 1.70, O125 1.80, O120 1.80", "O120": "H101 1.25, C119 1.43, Si113 1.80"}, "bader_charges_e": {"O97": -1.49, "H101": 0.68, "O105": -1.55, "H109": 0.67, "Si113": 3.23, "O120": -1.33}, "gap_eV": {"r²SCAN+rVV10": 6.27, "HSE06-D3(BJ)": 7.17}, "dipole_e_Å": 0.77, "other_bonds_since_the_reactants": "Si81–O125 formed"}, {"state": "the path's end", "is": "a minimum", "energy_eV": -0.96, "lengths_Å": {"H101–O120": 0.97, "Si113–O105": 1.62, "H109–O97": 0.97, "O97–H101": 1.91, "Si113–O120": 3.1, "O105–H109": 3.95}, "bonded_neighbours_Å": {"O97": "H109 0.97, Si73 1.63", "H101": "O120 0.97", "O105": "Si81 1.62, Si113 1.62", "H109": "O97 0.97", "Si113": "O115 1.62, O105 1.62, O130 1.62, O125 1.65", "O120": "H101 0.97, C119 1.42"}, "bader_charges_e": {"O97": -1.5, "H101": 0.72, "O105": -1.62, "H109": 0.69, "Si113": 3.22, "O120": -1.27}, "gap_eV": {"r²SCAN+rVV10": 5.08, "HSE06-D3(BJ)": 6.12}, "dipole_e_Å": 0.4}, {"state": "the surface after the step", "is": "a minimum", "lengths_Å": {"Si113–O105": 1.61, "H109–O97": 0.97, "O105–H109": 3.73}, "stiff_vibrations_per_cm": [3719], "bonded_neighbours_Å": {"O97": "H109 0.97, Si73 1.62", "O105": "Si113 1.61, Si81 1.62", "H109": "O97 0.97", "Si113": "O105 1.61, O115 1.62, O130 1.63, O125 1.64"}, "bader_charges_e": {"O97": -1.52, "O105": -1.62, "H109": 0.72, "Si113": 3.22}, "gap_eV": {"r²SCAN+rVV10": 6.29, "HSE06-D3(BJ)": 7.27}, "band_edges_from_the_vacuum_eV": {"r²SCAN+rVV10": {"highest_filled": -7.29, "lowest_empty": -1.0}, "HSE06-D3(BJ)": {"highest_filled": -8.18, "lowest_empty": -0.91}}, "dipole_e_Å": 0.45}, {"state": "the leaving gas", "is": "a molecule of CH₄O", "lengths_Å": {"H101–O120": 0.96}, "stiff_vibrations_per_cm": [1368, 1466, 1488, 1501, 2982, 3037, 3104, 3794], "bonded_neighbours_Å": {"H101": "O120 0.96", "O120": "H101 0.96, C119 1.42"}, "bader_charges_e": {"H101": 0.61, "O120": -1.17}, "homo_lumo_gap_eV": {"r²SCAN+rVV10": 6.38, "HSE06-D3(BJ)": 7.04}}]}, "structures": {"about": "Positions in Å of the reacting groups and the atoms that hold them, with the vacuum along +z. The slab is periodic in its plane, so two bonded atoms may be printed a cell apart. The minima and saddles are r²SCAN+rVV10's.", "the path's start": "Si73 4.90 7.45 12.32; Si81 5.08 12.20 12.97; O97 5.05 8.26 13.74; H101 4.59 8.05 14.57; O105 4.92 10.82 14.06; H109 5.01 9.84 13.85; Si113 4.47 11.33 15.67; C114 6.35 12.81 17.09; O115 5.47 11.72 16.90; H116 5.81 13.69 17.47; H117 7.10 12.51 17.83; H118 6.86 13.08 16.16; C119 4.59 9.14 17.35; O120 4.30 9.69 16.08; H121 5.67 9.11 17.54; H122 4.12 9.72 18.17; H123 4.19 8.12 17.38; C124 4.53 14.21 15.00; O125 4.80 12.84 14.68; H126 3.91 14.65 14.21; H127 5.47 14.76 15.07; H128 3.99 14.25 15.94; C129 2.01 11.27 16.82; O130 2.87 11.80 15.80; H131 1.93 10.18 16.73; H132 2.39 11.53 17.81; H133 1.03 11.71 16.68", "the saddle": "Si73 4.88 7.51 12.36; Si81 5.06 12.16 12.92; O97 5.03 8.34 13.75; H101 4.68 8.61 14.83; O105 4.95 10.71 13.90; H109 5.06 9.60 13.64; Si113 4.56 11.09 15.51; C114 6.59 12.37 16.87; O115 5.63 11.33 16.72; H116 6.17 13.21 17.42; H117 7.43 11.96 17.43; H118 6.95 12.73 15.90; C119 5.02 8.68 16.99; O120 4.48 9.32 15.83; H121 6.11 8.75 16.99; H122 4.63 9.15 17.89; H123 4.71 7.63 16.96; C124 4.46 14.01 15.14; O125 4.75 12.69 14.70; H126 3.73 14.47 14.48; H127 5.38 14.60 15.14; H128 4.05 13.96 16.15; C129 2.20 10.66 16.80; O130 2.96 11.38 15.83; H131 2.04 9.62 16.49; H132 2.69 10.68 17.77; H133 1.23 11.16 16.89", "the path's end": "Si73 4.98 7.45 12.36; Si81 5.07 12.37 12.80; O97 5.27 8.00 13.87; H101 4.58 8.97 15.36; O105 4.80 11.79 14.29; H109 6.21 8.10 14.10; Si113 4.11 12.38 15.63; C114 6.45 12.75 16.87; O115 5.09 12.34 16.92; H116 6.54 13.81 17.15; H117 7.02 12.15 17.59; H118 6.88 12.61 15.87; C119 6.04 9.33 16.57; O120 4.67 9.39 16.23; H121 6.67 9.90 15.88; H122 6.15 9.76 17.57; H123 6.41 8.29 16.61; C124 3.60 14.95 16.26; O125 3.71 13.93 15.25; H126 3.36 15.88 15.75; H127 4.55 15.06 16.79; H128 2.81 14.71 16.97; C129 2.34 10.89 17.14; O130 2.72 11.62 15.96; H131 2.03 9.89 16.85; H132 3.19 10.82 17.83; H133 1.51 11.42 17.61"}, "notes_on_the_results": {"doubts": ["The path's start lies 0.90 eV above the adsorbed complex. No path up to it was converged, so a higher saddle may lie there. Or a much easier way may start from that complex."]}, "run_times": ["search for the step's paths with the learned potential PET-MAD and D3(BJ) (133 atoms): 5,530 s on 16 vCPUs (Intel Xeon).", "first guesses at the step's saddles with the learned potential PET-MAD and D3(BJ) (133 atoms): 545 s on 16 vCPUs (AMD EPYC).", "searches for saddles and their ends with a learned potential, and not DFT, 3 runs (133 atoms): 22 to 273 s each on one shared H100.", "relaxations with a learned potential, and not DFT, 2 runs (127 to 133 atoms): 49 to 82 s each on one shared H100.", "checks of the proposed structures with the learned potential PET-MAD and D3(BJ), 2 runs (133 atoms): 69 to 2,408 s each on 8 vCPUs (AMD EPYC, Intel Xeon).", "search for the lowest product with the learned potential PET-MAD and D3(BJ) (133 atoms): 533 s on 16 vCPUs (Intel Xeon).", "single points of a molecule or a capped cluster in HSE06-D3(BJ), ωB97M-V, r²SCAN+rVV10, in a triple-zeta basis, in PySCF, 3 runs (6 to 21 atoms): 28 to 184 s each on 8 vCPUs (AMD EPYC, Intel Xeon).", "single points of a molecule or a capped cluster in HSE06-D3(BJ), ωB97M-V, r²SCAN+rVV10, in a triple-zeta basis, in PySCF, 4 runs (30 to 36 atoms): 249 to 477 s each on 16 vCPUs (AMD EPYC, Intel Xeon)."]}